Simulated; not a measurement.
{"series": "Core levels after a step on several surfaces: Hf(MeCp)₂Me(OMe) binds at X–H and loses Me as CH₄", "what_changes": "the surface", "about": "These values are gathered from the members' own records, and the series may have further members that aren't given here. A pair of members is compared in the methods that have both. The methods disagree on it if two put it in opposite orders, each by more than any stated margin, and it's otherwise too close to tell if one is within that margin. Signs are counted likewise. A percentage is null where the mean size is within the margin. Agreement between methods doesn't show that they're right.", "quantities": [{"quantity": "Hf 4f7/2 binding energy from the clean face's vacuum level, in eV", "methods_and_checks": ["Plane-wave PAW DFT in VASP 6.6.1, as the difference of total energies with and without a core hole, corrected on a surface for the hole's periodic images. Each functional takes the same structure, which r²SCAN+rVV10 in our DFT code relaxed, mostly from a learned potential's proposal. Each element's binding energies are tied to one measured line, so the functionals' agreement on their size shows little, and it's their changes between members that test them. The runs have a frozen core, and on our test molecules r²SCAN's 2p shifts of Al, Si, P and S were on average 6 to 7% larger than all-electron PySCF's, by up to 0.6 eV, and some metals' were off by as large a share or more. A small shift whose initial- and final-state parts nearly cancel can be off by a larger one. A member with unlike atoms of an element gives the sort that its note names. Unless the quantity names an element, that atom can be of another element from one member to the next, as the one that binds comes first. Outside metals each face has its own zero, its vacuum level, so a change of binding energy between faces includes that of their potentials, and spectra wouldn't show it as it stands. Members can differ in their site and coverage, and their own records have the known errors."], "members": [{"member": "Si(100)-(2×1), with one H on each dimer atom", "note": "4f7/2 of Hf in C13H17HfO, bonded to O and 10 C, and to Si of the surface; its sort is unchecked against measurements", "r²SCAN": 20.49, "HSE06": 20.35, "PBEsol": 20.25}, {"member": "hydroxylated monoclinic HfO₂(-111), with 2.3 terminal OH and 2.3 bridging OH per nm²", "note": "4f7/2 of Hf in C13H17HfO, bonded to O and 10 C, and to O of the surface; its sort is unchecked against measurements", "r²SCAN": 21.42, "HSE06": 21.33, "PBEsol": 21.12}, {"member": "hydroxylated α-Al₂O₃(0001), with 15.3 bridging OH per nm²", "note": "4f7/2 of Hf in C13H17HfO, bonded to O and 6 C, and to 3 O of the surface; its sort is unchecked against measurements", "r²SCAN": 20.06, "HSE06": 19.99, "PBEsol": 19.75}, {"member": "α-cristobalite SiO₂(101) with 4.9 single silanols per nm²", "note": "4f7/2 of Hf in C13H17HfO, bonded to O and 10 C, and to O of the surface; its sort is unchecked against measurements", "r²SCAN": 21.87, "HSE06": 21.78, "PBEsol": 21.58}, {"member": "β-Si₃N₄(0001) with 6.0 NH₂ and 6.0 NH per nm²", "note": "4f7/2 of Hf in C13H17HfO, bonded to O and 10 C, and to N of the surface; its sort is unchecked against measurements", "r²SCAN": 20.26, "HSE06": 20.17, "PBEsol": 19.97}], "agreement": {"margin": 0.1, "all methods": {"on_each_member's_sign": {"agree": 5, "disagree": 0}, "on_each_pair's_order": {"agree": 10, "disagree": 0}}, "HSE06 against r²SCAN": {"on_each_member's_sign": {"agree": 5, "disagree": 0}, "on_each_pair's_order": {"agree": 10, "disagree": 0}, "mean_difference": -0.096, "mean_absolute_difference_as_percent_of_the_mean_size": 0.5, "mean_absolute_difference_in_changes_between_members_as_percent_of_their_mean_size": 2.9}, "PBEsol against r²SCAN": {"on_each_member's_sign": {"agree": 5, "disagree": 0}, "on_each_pair's_order": {"agree": 10, "disagree": 0}, "mean_difference": -0.286, "mean_absolute_difference_as_percent_of_the_mean_size": 1.4, "mean_absolute_difference_in_changes_between_members_as_percent_of_their_mean_size": 3.1}}}, {"quantity": "O 1s binding energy from the clean face's vacuum level, in eV", "methods_and_checks": ["Plane-wave PAW DFT in VASP 6.6.1, as the difference of total energies with and without a core hole, corrected on a surface for the hole's periodic images. Each functional takes the same structure, which r²SCAN+rVV10 in our DFT code relaxed, mostly from a learned potential's proposal. Each element's binding energies are tied to one measured line, so the functionals' agreement on their size shows little, and it's their changes between members that test them. The runs have a frozen core, and on our test molecules r²SCAN's 2p shifts of Al, Si, P and S were on average 6 to 7% larger than all-electron PySCF's, by up to 0.6 eV, and some metals' were off by as large a share or more. A small shift whose initial- and final-state parts nearly cancel can be off by a larger one. A member with unlike atoms of an element gives the sort that its note names. Unless the quantity names an element, that atom can be of another element from one member to the next, as the one that binds comes first. Outside metals each face has its own zero, its vacuum level, so a change of binding energy between faces includes that of their potentials, and spectra wouldn't show it as it stands. Members can differ in their site and coverage, and their own records have the known errors."], "members": [{"member": "Si(100)-(2×1), with one H on each dimer atom", "note": "1s of O in C13H17HfO, bonded to C and Hf; its sort is unchecked against measurements", "r²SCAN": 536.21, "HSE06": 536.11, "PBEsol": 536.33}, {"member": "hydroxylated monoclinic HfO₂(-111), with 2.3 terminal OH and 2.3 bridging OH per nm²", "note": "1s of O in C13H17HfO, bonded to C and Hf, and to Hf of the surface; its sort is unchecked against measurements", "r²SCAN": 536.89, "HSE06": 536.87, "PBEsol": 536.97}, {"member": "hydroxylated α-Al₂O₃(0001), with 15.3 bridging OH per nm²", "note": "1s of O in C13H17HfO, bonded to C and Hf; its sort is unchecked against measurements", "r²SCAN": 535.32, "HSE06": 535.23, "PBEsol": 535.46}, {"member": "α-cristobalite SiO₂(101) with 4.9 single silanols per nm²", "note": "1s of O in C13H17HfO, bonded to C and Hf; its sort is unchecked against measurements", "r²SCAN": 537.1, "HSE06": 537.05, "PBEsol": 537.24}, {"member": "β-Si₃N₄(0001) with 6.0 NH₂ and 6.0 NH per nm²", "note": "1s of O in C13H17HfO, bonded to C and Hf; its sort is unchecked against measurements", "r²SCAN": 535.59, "HSE06": 535.51, "PBEsol": 535.72}], "agreement": {"margin": 0.1, "all methods": {"on_each_member's_sign": {"agree": 5, "disagree": 0}, "on_each_pair's_order": {"agree": 10, "disagree": 0}}, "HSE06 against r²SCAN": {"on_each_member's_sign": {"agree": 5, "disagree": 0}, "on_each_pair's_order": {"agree": 10, "disagree": 0}, "mean_difference": -0.068, "mean_absolute_difference_as_percent_of_the_mean_size": 0.0, "mean_absolute_difference_in_changes_between_members_as_percent_of_their_mean_size": 4.1}, "PBEsol against r²SCAN": {"on_each_member's_sign": {"agree": 5, "disagree": 0}, "on_each_pair's_order": {"agree": 10, "disagree": 0}, "mean_difference": 0.122, "mean_absolute_difference_as_percent_of_the_mean_size": 0.0, "mean_absolute_difference_in_changes_between_members_as_percent_of_their_mean_size": 2.9}}}, {"quantity": "C 1s binding energy from the clean face's vacuum level, in eV", "methods_and_checks": ["Plane-wave PAW DFT in VASP 6.6.1, as the difference of total energies with and without a core hole, corrected on a surface for the hole's periodic images. Each functional takes the same structure, which r²SCAN+rVV10 in our DFT code relaxed, mostly from a learned potential's proposal. Each element's binding energies are tied to one measured line, so the functionals' agreement on their size shows little, and it's their changes between members that test them. The runs have a frozen core, and on our test molecules r²SCAN's 2p shifts of Al, Si, P and S were on average 6 to 7% larger than all-electron PySCF's, by up to 0.6 eV, and some metals' were off by as large a share or more. A small shift whose initial- and final-state parts nearly cancel can be off by a larger one. A member with unlike atoms of an element gives the sort that its note names. Unless the quantity names an element, that atom can be of another element from one member to the next, as the one that binds comes first. Outside metals each face has its own zero, its vacuum level, so a change of binding energy between faces includes that of their potentials, and spectra wouldn't show it as it stands. Members can differ in their site and coverage, and their own records have the known errors."], "members": [{"member": "Si(100)-(2×1), with one H on each dimer atom", "note": "1s of C in C13H17HfO, bonded to H, 2 C and Hf; its sort is unchecked against measurements", "r²SCAN": 289.5, "HSE06": 289.58, "PBEsol": 289.52}, {"member": "hydroxylated monoclinic HfO₂(-111), with 2.3 terminal OH and 2.3 bridging OH per nm²", "note": "1s of C in C13H17HfO, bonded to 3 H and O; its sort is unchecked against measurements", "r²SCAN": 291.31, "HSE06": 291.34, "PBEsol": 291.19}, {"member": "hydroxylated α-Al₂O₃(0001), with 15.3 bridging OH per nm²", "note": "1s of C in C13H17HfO, bonded to H, 2 C and Hf; the mean of 1 at 286.95 and 4 at 288.14 in r²SCAN; its sort is unchecked against measurements", "r²SCAN": 287.9, "HSE06": 287.96, "PBEsol": 288.0}, {"member": "α-cristobalite SiO₂(101) with 4.9 single silanols per nm²", "note": "1s of C in C13H17HfO, bonded to H, 2 C and Hf; its sort is unchecked against measurements", "r²SCAN": 290.11, "HSE06": 290.2, "PBEsol": 290.16}, {"member": "β-Si₃N₄(0001) with 6.0 NH₂ and 6.0 NH per nm²", "note": "1s of C in C13H17HfO, bonded to H, 2 C and Hf; its sort is unchecked against measurements", "r²SCAN": 288.76, "HSE06": 288.84, "PBEsol": 288.81}], "agreement": {"margin": 0.1, "all methods": {"on_each_member's_sign": {"agree": 5, "disagree": 0}, "on_each_pair's_order": {"agree": 10, "disagree": 0}}, "HSE06 against r²SCAN": {"on_each_member's_sign": {"agree": 5, "disagree": 0}, "on_each_pair's_order": {"agree": 10, "disagree": 0}, "mean_difference": 0.068, "mean_absolute_difference_as_percent_of_the_mean_size": 0.0, "mean_absolute_difference_in_changes_between_members_as_percent_of_their_mean_size": 1.7}, "PBEsol against r²SCAN": {"on_each_member's_sign": {"agree": 5, "disagree": 0}, "on_each_pair's_order": {"agree": 10, "disagree": 0}, "mean_difference": 0.02, "mean_absolute_difference_as_percent_of_the_mean_size": 0.0, "mean_absolute_difference_in_changes_between_members_as_percent_of_their_mean_size": 5.8}}}, {"quantity": "shift from the substrate's own line, of a surface atom that the species has changed, in eV", "methods_and_checks": ["Plane-wave PAW DFT in VASP 6.6.1, as the difference of total energies with and without a core hole, corrected on a surface for the hole's periodic images. Each functional takes the same structure, which r²SCAN+rVV10 in our DFT code relaxed, mostly from a learned potential's proposal. Each element's binding energies are tied to one measured line, so the functionals' agreement on their size shows little, and it's their changes between members that test them. The runs have a frozen core, and on our test molecules r²SCAN's 2p shifts of Al, Si, P and S were on average 6 to 7% larger than all-electron PySCF's, by up to 0.6 eV, and some metals' were off by as large a share or more. A small shift whose initial- and final-state parts nearly cancel can be off by a larger one. A member with unlike atoms of an element gives the sort that its note names. Unless the quantity names an element, that atom can be of another element from one member to the next, as the one that binds comes first. Outside metals each face has its own zero, its vacuum level, so a change of binding energy between faces includes that of their potentials, and spectra wouldn't show it as it stands. Members can differ in their site and coverage, and their own records have the known errors."], "members": [{"member": "Si(100)-(2×1), with one H on each dimer atom", "note": "2p3/2 of surface Si bonded to 3 Si, and to Hf of the species; its sort is unchecked against measurements", "r²SCAN": -0.31, "HSE06": -0.27, "PBEsol": -0.24}, {"member": "hydroxylated monoclinic HfO₂(-111), with 2.3 terminal OH and 2.3 bridging OH per nm²", "note": "4f7/2 of surface Hf bonded to 6 O, and to O of the species; its sort is unchecked against measurements", "r²SCAN": 0.18, "HSE06": 0.2, "PBEsol": 0.16}, {"member": "hydroxylated α-Al₂O₃(0001), with 15.3 bridging OH per nm²", "note": "1s of surface O bonded to 2 Al, and to Hf of the species; its sort is unchecked against measurements", "r²SCAN": -0.74, "HSE06": -0.72, "PBEsol": -0.69}, {"member": "α-cristobalite SiO₂(101) with 4.9 single silanols per nm²", "note": "1s of surface O bonded to Si, and to Hf of the species; its sort is unchecked against measurements", "r²SCAN": -1.55, "HSE06": -1.57, "PBEsol": -1.44}, {"member": "β-Si₃N₄(0001) with 6.0 NH₂ and 6.0 NH per nm²", "note": "1s of surface N bonded to H and Si, and to Hf of the species; its sort is unchecked against measurements", "r²SCAN": -0.06, "HSE06": -0.06, "PBEsol": -0.05}], "agreement": {"margin": 0.1, "all methods": {"on_each_member's_sign": {"agree": 4, "disagree": 0, "too_close_to_tell": 1}, "on_each_pair's_order": {"agree": 10, "disagree": 0}}, "HSE06 against r²SCAN": {"on_each_member's_sign": {"agree": 4, "disagree": 0, "too_close_to_tell": 1}, "on_each_pair's_order": {"agree": 10, "disagree": 0}, "mean_difference": 0.012, "mean_absolute_difference_as_percent_of_the_mean_size": 3.5, "mean_absolute_difference_in_changes_between_members_as_percent_of_their_mean_size": 3.4}, "PBEsol against r²SCAN": {"on_each_member's_sign": {"agree": 4, "disagree": 0, "too_close_to_tell": 1}, "on_each_pair's_order": {"agree": 10, "disagree": 0}, "mean_difference": 0.044, "mean_absolute_difference_as_percent_of_the_mean_size": 9.2, "mean_absolute_difference_in_changes_between_members_as_percent_of_their_mean_size": 7.7}}}]}